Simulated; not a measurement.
{"formula": "Mn3PtS8", "space_group": "R-3m", "property": "a calculation that gave no result", "of": {"calculation": "magnetocrystalline anisotropy", "settings": {"functional": "r2SCAN", "self-consistent": false}}, "method": {"name": "magnetocrystalline anisotropy, for the crystal as relaxed in r²SCAN+rVV10", "program": "dft"}, "notes": ["The remaining notes are on the crystal's structure and ground state.", "A non-collinear magnetic order, of which none was calculated, may be lower.", "Without a U, the gap in r²SCAN+rVV10 of a compound with moments on an open d shell can be several times too narrow.", "r²SCAN+rVV10 can choose the wrong magnetic order, or give one to a crystal that really has none."], "caution": "The crystal's structure or ground state is in some doubt; see the notes after the results.", "structure": {"cell": {"a": 6.764, "c": 17.201}, "sites": [["Mn", "9d", 0.5, 0, 0.5], ["Pt", "3b", 0, 0, 0.5], ["S", "6c", 0, 0, 0.2426], ["S", "18h", 0.1641, 0.8359, 0.0902]], "relaxed_in": "r²SCAN+rVV10", "starting_structure": "a calculated one from the Alexandria database"}, "ground_state": {"method": "r²SCAN+rVV10", "program": "dft", "energy_above_hull_meV_per_atom": 23, "magnetic_order": "antiferromagnetic"}, "notes_on_the_results": {"notes": ["The anisotropy is not settled, since the spins' response to spin–orbit coupling comes out unstable. An unstable response may be the method's fault, or the calculated collinear order may be no minimum.", "The remaining notes are on the crystal's structure and ground state.", "The crystal's relaxation began in space group C2/m with 12 atoms in the primitive cell, and ended within 0.03 Å of the higher symmetry of space group R-3m.", "In its magnetic order, a distortion strains the crystal by up to 0.2% and shifts atoms by up to 0.01 Å, which is averaged out in the structure that is given."]}, "run_times": {"this_calculation": ["r²SCAN single point with force-theorem magnetic anisotropy, stopped by an error, 3 runs (24 atoms, 32 k-points, spin-polarised): 2.8 to 4.5 min each on 16 vCPUs (AMD EPYC), summing to 10 min."]}}